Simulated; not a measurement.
{"formula": "AuAl5Te8", "space_group": "P-42m", "property": "electric field gradients and quadrupole couplings", "method": {"name": "r²SCAN+rVV10", "program": "dft", "known_error": "These runs use's own PAW data, which differ from the ground state's."}, "notes": ["The gradients are for atoms at rest. Vzz is the tensor's principal value of largest size. A coupling is the size of eQVzz/h, for the isotope's tabulated quadrupole moment Q (Stone, IAEA, INDC(NDS)-0833, 2021). A site's number counts its element's sites in the structure's order.", "Spin–orbit coupling is left out, which can move the gradients at and beside Au and Te. In our tests it moved some heavy elements' by next to nothing, and Bi's in Bi₂Se₃ by over half.", "The remaining notes are on the crystal's structure and ground state.", "Without spin–orbit coupling, a narrow gap in r²SCAN+rVV10 of a compound of Sb, Te, Hg or Tl can be too wide as well as too narrow."], "values": {"sites": {"Au": {"Vzz_1e21_V_per_m2": -2.77, "asymmetry": 0.0, "Vzz_axis": "along c", "isotope": "197Au", "quadrupole_coupling_size_MHz": 36.6, "highest_NQR_line_MHz": 18.3}, "Al1": {"Vzz_1e21_V_per_m2": 0.047, "asymmetry": 0.0, "isotope": "27Al", "quadrupole_coupling_size_MHz": 0.168, "highest_NQR_line_MHz": 0.05}, "Al2": {"Vzz_1e21_V_per_m2": -1.57, "asymmetry": 0.61, "isotope": "27Al", "quadrupole_coupling_size_MHz": 5.56, "highest_NQR_line_MHz": 1.57}, "Te1": {"Vzz_1e21_V_per_m2": -25.2, "asymmetry": 0.26}, "Te2": {"Vzz_1e21_V_per_m2": -27.8, "asymmetry": 0.5}}}, "structure": {"cell": {"a": 5.936, "c": 12.207}, "sites": [["Au", "1a", 0, 0, 0], ["Al", "1b", 0.5, 0.5, 0.5], ["Al", "4m", 0, 0.5, 0.2493], ["Te", "4n", 0.2324, 0.2324, 0.3861], ["Te", "4n", 0.2703, 0.2703, 0.8759]], "relaxed_in": "r²SCAN+rVV10", "starting_structure": "a guess, made by putting other elements into a structure that a learned potential had relaxed, and scaling its cell"}, "ground_state": {"method": "r²SCAN+rVV10", "program": "dft", "energy_above_hull_meV_per_atom": 17, "magnetic_order": "none"}, "notes_on_the_results": {"notes": ["By Löwdin's projections in the DFT code, Au's d orbitals hold 9.81 electrons, and dxy + dx²−y² − (dxz + dyz)/2 − dz² is −0.02, with z along the axis of Vzz. These counts move charge from anions to cations, so they compare only between sites with like neighbours, and to about 0.03 electron. A positive imbalance makes Vzz more positive, but uneven p orbitals, which aren't counted, often outweigh it.", "The gradient at Au is less sure than the known error says. Those of linear gold(I) were 11 to 38% too small, and those of square-planar gold(III) up to 1.9 mm/s off, most of all where the measured one is near zero."]}, "run_times": {"this_property": ["r²SCAN+rVV10 single point with electric field gradients (14 atoms, 100 k-points): 45 s on 4 vCPUs (Intel Xeon).", "r²SCAN+rVV10 single point (14 atoms, 100 k-points): 42 s on 4 vCPUs (AMD EPYC).", "Together these used 5.8 vCPU-minutes."]}}